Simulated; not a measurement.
{"formula": "Hf2MoPd", "space_group": "P4/mmm", "property": "Bader charges", "method": {"name": "r²SCAN, with Bader's analysis of the density", "program": "our DFT code", "known_error": "In our tests on over 100 crystals, our DFT code's and VASP's mean charges of an element differed by 0.01 e in the median, and by about 0.3 e at most, in perchlorates, where our DFT code's match a calculation with all the electrons."}, "notes": ["A Bader charge is not an oxidation state: in a salt it's usually smaller, and in an alloy it also counts how the atoms share the space.", "Our own script averages the atoms' charges, and gives any maximum of the density on a bond between two like atoms of a non-metal or metalloid to those atoms.", "Electrons between the atoms, as in an electride, count as an atom's unless the density has a maximum there.", "The values leave out spin–orbit coupling."], "caution": "The crystal's structure or ground state is in some doubt; see the notes after the results.", "structure": {"cell": {"a": 3.324, "c": 6.538}, "sites": [["Hf", "2g", 0, 0, 0.241], ["Mo", "1c", 0.5, 0.5, 0], ["Pd", "1d", 0.5, 0.5, 0.5]], "relaxed_in": "r²SCAN", "starting_structure": "a calculated one from the Open Quantum Materials Database"}, "values": {"mean_charges_e": {"Hf": 1.28, "Mo": -1.14, "Pd": -1.41}, "mean_basin_volumes_Å3": {"Hf": 14.6, "Mo": 21.1, "Pd": 22.0}}, "ground_state": {"method": "r²SCAN", "program": "our DFT code", "energy_above_hull_meV_per_atom": 0, "magnetic_order": "none"}, "notes_on_the_results": {"notes": ["The remaining notes are on the crystal's structure and ground state.", "Learned potentials relaxed some other structures of this formula and put them higher, and DFT didn't calculate them, so one may still be lower."]}, "run_times": {"this_property": ["Our DFT code, r²SCAN single point with Bader charges (4 atoms, 2,744 k-points): 31 s on 4 vCPUs (AMD EPYC)."]}}